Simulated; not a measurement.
{"formula": "NbHTeS", "space_group": "R3m", "property": "relaxed structure and formation energy", "method": {"name": "r²SCAN+rVV10", "program": "dft", "known_error": "On layered crystals in our tests, it missed measured formation enthalpies by 0.08 eV per atom and volumes by 1.9% on average. Its competing phases and elements may have used any of our builds. Put on one zero, their energies agreed within 0.13 meV per atom in nine of ten, but about one magnetic run in fifty ended in another state."}, "notes": ["A learned potential took the relaxation's first steps, and DFT finished it. No distortion of lower symmetry was looked for, except any that an order of spins or orbitals brings, so the crystal may be unstable against one.", "The values with spin–orbit coupling rest on a further run, with no atom moved. All the others leave it out.", "The hull is built from a list of measured and predicted phases of these elements, in the same method. Most of those were relaxed by a learned potential and then loosely by DFT, which in a few left the potential's cell as it was.", "In our tests the cohesive energies of 22 transition metals missed by 0.4 eV per atom on average, and a compound carries its elements' errors in proportion.", "The formation energy leaves out zero-point energy, which matters with so much hydrogen.", "Our list of phases has no other structure of this formula, so none was compared.", "The gap in r²SCAN+rVV10 is typically 20 to 30% too narrow, by our tests.", "With spin–orbit coupling a gap in r²SCAN+rVV10 is usually too narrow, so it needn't be nearer the real one than the gap without."], "structure": {"cell": {"a": 3.461, "c": 20.199}, "sites": [["Nb", "3a", 0, 0, 0], ["H", "3a", 0, 0, 0.3254], ["Te", "3a", 0, 0, 0.5667], ["S", "3a", 0, 0, 0.7432]], "relaxed_in": "r²SCAN+rVV10", "before_relaxation": {"source": "a calculated one from the Open Quantum Materials Database", "space_group": "R3m", "cell": {"a": 3.472, "c": 20.883}, "sites": [["Nb", "3a", 0, 0, 0], ["H", "3a", 0, 0, 0.3247], ["Te", "3a", 0, 0, 0.5695], ["S", "3a", 0, 0, 0.741]]}}, "values": {"formation_energy_eV_per_atom": -0.774, "energy_above_hull_meV_per_atom": 4, "cohesive_energy_eV_per_atom": 4.45, "band_gap_eV": 1.29, "gap_is_direct": false, "least_direct_gap_eV": 2.06, "density_g_per_cm3": 6.03, "volume_Å3_per_atom": 17.46, "magnetic_order": "none", "formation_energy_with_spin_orbit_eV_per_atom": -0.771, "band_gap_with_spin_orbit_eV": 1.17, "least_direct_gap_with_spin_orbit_eV": 1.98, "dimensions_of_bonding": 2, "is_polar": true, "nearest_neighbours_Å": {"Nb–H": 2.0, "Nb–S": 2.53, "H–Te": 2.73}, "neighbours": {"Nb": "3 H at 2.00 Å, 3 S at 2.53 Å and 3 Te at 2.84 Å", "H": "3 Nb at 2.00 Å", "Te": "3 H at 2.73 Å and 3 Nb at 2.84 Å", "S": "3 Nb at 2.53 Å"}, "shortest_distances_of_other_pairs_Å": {"Nb–Nb": 3.46}, "lowest_mixture_of_other_formulas": [{"formula": "NbHS2", "space_group": "R3m", "share_of_atoms": 0.5, "formation_energy_eV_per_atom": -0.999, "structure_is_from": "Alexandria"}, {"formula": "NbHTe2", "space_group": "R3m", "share_of_atoms": 0.5, "formation_energy_eV_per_atom": -0.556, "structure_is_from": "Alexandria"}], "energy_above_that_mixture_meV_per_atom": 4}, "notes_on_the_results": {"notes": ["Through its 3 H, 3 Te and 3 S, Nb shares faces with 6 Nb.", "The strongest bonds, judged by their lengths, form layers, and the shortest contact between those is Te–S at 3.75 Å.", "The formation energy is relative to bcc Nb, H₂ molecules, trigonal Te and orthorhombic S₈.", "No moments survive from a start with parallel spins.", "The band gap is indirect, from a point near k = (0.07, 0.02, 1.5) to a point near k = (0.19, 0.19, 0). The least direct gap lies at a point near k = (0.16, 0.16, 0). Here k is in the reciprocal axes of the conventional cell."]}, "run_times": {"relaxation_and_ground_state": ["The learned potential PET-MAD, first guess at the structure, which DFT may not use (4 atoms): 10 s on 4 vCPUs (Intel Xeon).", "r²SCAN+rVV10 single point, 2 runs (4 atoms): 5 s (100 k-points) and 7 s (196 k-points, spin-polarised) on 4 vCPUs (AMD EPYC).", "r²SCAN+rVV10 relaxation, 2 runs (4 atoms): 8 s (196 k-points, 7 steps) and 19 s (578 k-points, 6 steps) on 4 vCPUs (AMD EPYC).", "r²SCAN+rVV10 single point with band energies, 2 runs (4 atoms, 196 k-points): 7 s (bands at 44 k-points) and 9 s (bands at 96 k-points) on 4 vCPUs (AMD EPYC).", "r²SCAN+rVV10+SOC single point with band energies (4 atoms, 100 k-points, bands at 12 k-points): 8 s on 4 vCPUs (AMD EPYC).", "r²SCAN+rVV10+SOC single point with band energies (4 atoms, 100 k-points, with a search for the band edges over many further k-points): 7 s on 16 vCPUs (AMD EPYC).", "Together these used 6.7 vCPU-minutes."]}}